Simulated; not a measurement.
{"formula": "As2Te3", "space_group": "C2/m", "property": "relaxed structure and ground state", "method": {"name": "vdW-DF2", "program": "VASP 6.6.1", "in_general": "The crystal is relaxed with density functional theory in VASP, a plane-wave PAW code, using vdW-DF2, a nonlocal van der Waals functional, with spin. DFT starts from a learned potential's guess (PET-MAD or PET-OMat) where that lies near the starting structure, and from the starting structure too where the guess goes far. A few collinear magnetic orders are tried wherever a moment survives, and the relaxation keeps the starting symmetry unless such an order lowers it. All this is at 0 K, for perfectly ordered crystals, without zero-point energy, spin–orbit coupling or a Hubbard U. VASP gives the energies, forces and stresses, and our own optimiser moves the atoms and the cell, with the stress corrected for the finite cutoff.", "caveats": ["Spin–orbit coupling, which is left out, may narrow or close this gap. In our tests on 257 tellurides, pooled over methods from PBE and r²SCAN to hybrids and G₀W₀, it took 0.2 eV off the gap in the median, and up to 0.6."]}, "structure": {"cell": {"a": 15.337, "b": 4.233, "c": 10.796, "beta": 96.61}, "sites": [["As", "4i", 0.1193, 0, 0.4262], ["As", "4i", 0.2918, 0, 0.862], ["Te", "4i", 0.1303, 0, 0.967], ["Te", "4i", 0.2786, 0, 0.3343], ["Te", "4i", 0.4651, 0, 0.7159]], "relaxed_in": "vdW-DF2", "starting_structure": "a measured one from the Crystallography Open Database", "before_relaxation": {"space_group": "C2/m", "cell": {"a": 14.337, "b": 4.015, "c": 9.887, "beta": 95.06}, "sites": [["As", "4i", 0.1129, 0, 0.4404], ["As", "4i", 0.299, 0, 0.8592], ["Te", "4i", 0.1253, 0, 0.9637], ["Te", "4i", 0.278, 0, 0.3406], ["Te", "4i", 0.4711, 0, 0.7116]]}}, "values": {"volume_Å3_per_atom": 34.81, "density_g_per_cm3": 5.08, "formation_energy_eV_per_atom": 0.018, "band_gap_eV": 0.36, "least_direct_gap_eV": 0.42, "magnetic_order": "none"}, "measured": ["Measured at 300 K: a = 14.337 Å, b = 4.015 Å, c = 9.887 Å and β = 95.06° (Morin et al., Inorganic Chemistry 54, 9936, 2015; COD 9017478). The relaxed volume is 22.8% larger. In the measured cell, the relaxed fractional coordinates put every atom within 0.18 Å of its measured place."], "notes_on_the_results": {"notes": ["Relaxed As₂Te₃: space group C2/m, 10 atoms in the primitive cell, 34.81 Å³ per atom, 5.08 g/cm³", "Neighbours: As1 has 3 Te (1 at 2.74 and 2 at 2.84 Å). As2 has 6 Te at 2.84 to 3.24 Å. Te1 has 3 As (1 at 2.84 and 2 at 2.97 Å). Te2 has 3 As (1 at 2.74 and 2 at 3.10 Å). Te3 has 3 As (2 at 2.84 and 1 at 3.24 Å, the nearest two 96° apart).", "The strongest bonds, judged by their lengths, form chains, and the shortest contact between those is As–Te at 3.56 Å.", "DFT ends in this structure both from the starting structure and from a learned potential's guess.", "Formation energy: 0.018 eV per atom, from grey As (space group R-3m) and trigonal Te (space group P3_121).", "Magnetism: no moments survive from a start with parallel spins.", "Band gap (vdW-DF2): 0.36 eV, indirect, from a point near k = (0, 0.11, 0) to the zone-boundary point k = (1, 0, −0.5). The least direct gap is 0.42 eV, at the zone-boundary point k = (1, 0, −0.5). Spin–orbit coupling, which is left out, may narrow or close this gap. In our tests on 257 tellurides, pooled over methods from PBE and r²SCAN to hybrids and G₀W₀, it took 0.2 eV off the gap in the median, and up to 0.6. Here k is in the reciprocal axes of the conventional cell."]}, "run_times": {"this_calculation": ["VASP, vdW-DF2 single point, 2 runs (10 atoms, 25 k-points, spin-polarised, light settings): 49 to 55 s each on 16 vCPUs (Intel Xeon).", "The learned potential PET-OMat, finite-difference Hessian to precondition DFT's relaxation, 4 runs (10 atoms): 7 to 9 s each on 4 vCPUs, summing to 30 s.", "VASP, vdW-DF2 relaxation, 4 runs (10 atoms): from 1.9 min (15 k-points, 4 steps) to 7.9 min (36 k-points, 8 steps) on 16 vCPUs, summing to 17 min.", "VASP, vdW-DF2 single point with band energies (10 atoms, 60 k-points, bands at 265 k-points): 5.3 min on 16 vCPUs (Intel Xeon).", "Together these used 6.4 vCPU-hours."]}}